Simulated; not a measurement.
{"material": "amorphous GeO₂ on monolayer WS₂", "family": "amorphous insulators on monolayer channels", "design": {"channel": "WS2", "host": "Ge", "guest": null, "share": 0.3, "nitrogen": 0}, "what": "one periodic stack of amorphous GeO₂ and monolayer WS₂, with two interfaces", "formula": "W12Ge42H8O88S24", "method": "A stack is periodic, with one perfect trigonal prismatic sheet of 12 formula units between the two faces of a film of the insulator. The film was melted and quenched alone by the learned potential PET-MAD, with every mass set to 25 u, and four hydrogens on each face, which extra anions balance (two H₂O in an oxide). Restraints kept it within 21 Å, the anions apart, and each hydrogen on an anion near its face. That potential, with D3's dispersion, laid the sheet on the film and set the stack's height. Then r²SCAN+rVV10 relaxed its atoms for up to about eight steps at Γ, and r²SCAN at one other k-point lined up the sheet and the film's middle by the potentials at their atoms. The insulator's edges are medians over 6 cells of the glass alone, which PET-MAD quenched and r²SCAN relaxed. They are from PBE0 with 1/ε∞ of exact exchange, in one snapshot of PET-MAD's zero-point and 300 K vibrations. The sheet is cut from the 2H crystal, as r²SCAN+rVV10 relaxes that. Its edges are the free sheet's in HSE06, each moved as spin–orbit coupling moves r²SCAN's. The code is our DFT code, but for the crystal, the spin–orbit shifts and the glass's ε∞, which are VASP's.", "check_against_measurements": {"summary": "This method failed its check, against 20 barriers for holes by photoemission on MoS₂ and WS₂ of one or more layers. A change of insulator was 1.31 eV off (root mean square), where 0.5 was allowed and predicting no change gives 1.28. The values were 1.0 eV off, and the worst, one each of TiO₂ and ZnO, 2.5 eV. Three changes of channel on silica were 0.95 eV off, against 0.57. Six conduction edges by internal photoemission were from 0.4 eV too low to 1.4 eV too high. These figures are from before hydrogen was tethered to the anions in the melt. The channel's gap, which the barrier for electrons subtracts, is unchecked, as are the density, the permittivity and the bonds.", "properties": {}}, "caveats": ["The barriers rest on the dipoles of the film's faces, which the potential and the assumed amount of hydrogen set, and the standard errors leave that out. The potential feels no long-range field, and nothing keeps a film unpolarised. So a stack's barriers are for the film's middle, between faces whose own can differ by 2 eV. An insulator that is grown on a sheet may meet it quite differently, and its screening of the sheet's gap isn't included.", "A stack has a gap if r²SCAN gives it over 0.3 eV at its one k-point. The others are averaged in, and the mean is unsound if they are the majority.", "By our own rule, a cell is partly crystallised if its cations' strongest Bragg peak is over half a perfect crystal's. Glassy ones have 0.15 to 0.4 of it, and some lie between.", "The hybrid's gaps of these glasses can miss those of real films by about 2 eV either way. Silica's is 9.9 eV against a measured 8.9 (Afanas'ev and Stesmans, 2000).", "The quick quench leaves defects in some films, such as molecules of water, or silicon with under four anions."], "this_stack": {"electron_barrier_ev": 0.075, "hole_barrier_ev": 4.48, "r2scan_gap_at_one_k_point_ev": 1.689}, "mean_of_all_stacks": {"electron_barrier_ev": 0.341, "hole_barrier_ev": 4.214, "percent_with_a_gap": 100.0}, "partly_crystallised": false, "strongest_bragg_peak_of_the_cations": 0.252, "closest_pair_across_without_hydrogen": {"atoms": "S–O", "angstrom": 2.89}, "hydrogens_on_no_anion": 0, "quench_ps": 15.0, "structure_from_learned_potential": {"lattice_angstrom": [[10.97, 0.0, 0.0], [-5.485, 9.5, 0.0], [0.0, 0.0, 28.243]], "sites_fractional": [["W", 0.153, 0.6788, 0.0491], ["S", 0.8199, 0.3458, 0.9932], ["S", 0.8198, 0.3459, 0.1039], ["W", 0.3195, 0.0121, 0.0492], ["S", 0.9874, 0.6802, 0.9934], ["S", 0.9866, 0.6797, 0.1043], ["W", 0.153, 0.179, 0.0493], ["S", 0.82, 0.846, 0.9937], ["S", 0.8203, 0.8463, 0.1038], ["W", 0.3191, 0.5119, 0.05], ["S", 0.9877, 0.1794, 0.9935], ["S", 0.987, 0.1811, 0.1038], ["W", 0.4862, 0.8461, 0.0496], ["S", 0.1551, 0.5132, 0.9939], ["S", 0.1525, 0.5124, 0.1048], ["W", 0.4866, 0.3456, 0.0491], ["S", 0.1536, 0.0131, 0.9937], ["S", 0.1532, 0.0126, 0.1045], ["W", 0.6534, 0.6791, 0.0492], ["S", 0.3196, 0.3461, 0.9948], ["S", 0.32, 0.345, 0.1049], ["W", 0.8206, 0.0135, 0.0489], ["S", 0.4851, 0.6785, 0.9954], ["S", 0.4874, 0.6799, 0.1049], ["W", 0.6533, 0.1793, 0.0487], ["S", 0.3201, 0.8461, 0.994], ["S", 0.3195, 0.8459, 0.1045], ["W", 0.8206, 0.5129, 0.0487], ["S", 0.4857, 0.1787, 0.9935], ["S", 0.4868, 0.1792, 0.1041], ["W", 0.9872, 0.8461, 0.049], ["S", 0.6526, 0.5128, 0.9937], ["S", 0.6538, 0.5127, 0.1041], ["W", 0.9871, 0.3467, 0.0486], ["S", 0.6527, 0.0116, 0.9938], ["S", 0.6541, 0.0138, 0.1042], ["Ge", 0.2502, 0.2274, 0.589], ["Ge", 0.2794, 0.1721, 0.3898], ["O", 0.5653, 0.4684, 0.6589], ["O", 0.4919, 0.0361, 0.4691], ["O", 0.3749, 0.9728, 0.3027], ["O", 0.9139, 0.025, 0.1927], ["O", 0.1769, 0.0488, 0.7115], ["O", 0.3048, 0.2425, 0.8924], ["Ge", 0.9831, 0.4269, 0.7637], ["Ge", 0.2907, 0.5639, 0.3097], ["O", 0.4344, 0.5983, 0.8194], ["O", 0.937, 0.4328, 0.307], ["O", 0.3603, 0.0097, 0.1962], ["Ge", 0.6799, 0.6501, 0.3939], ["O", 0.8973, 0.9516, 0.6776], ["O", 0.8437, 0.2849, 0.7341], ["O", 0.3473, 0.3493, 0.7312], ["Ge", 0.2204, 0.1858, 0.7507], ["O", 0.4738, 0.0536, 0.5712], ["O", 0.0217, 0.8102, 0.3527], ["O", 0.0542, 0.6764, 0.8716], ["O", 0.8275, 0.6716, 0.6186], ["O", 0.6234, 0.3364, 0.7521], ["O", 0.8415, 0.9866, 0.5661], ["O", 0.0341, 0.162, 0.8775], ["O", 0.6644, 0.3518, 0.5777], ["O", 0.9089, 0.5224, 0.79], ["O", 0.5005, 0.5303, 0.3957], ["O", 0.9803, 0.4883, 0.4139], ["Ge", 0.7717, 0.0008, 0.6665], ["O", 0.635, 0.8764, 0.6314], ["O", 0.7191, 0.78, 0.4369], ["O", 0.1327, 0.6083, 0.6367], ["O", 0.0326, 0.3735, 0.8149], ["Ge", 0.4685, 0.1583, 0.3095], ["O", 0.2549, 0.7891, 0.3841], ["O", 0.5501, 0.3917, 0.4749], ["Ge", 0.4314, 0.4402, 0.4496], ["O", 0.5231, 0.8821, 0.7963], ["Ge", 0.1312, 0.8374, 0.4014], ["O", 0.4454, 0.2087, 0.3668], ["Ge", 0.7531, 0.5092, 0.7696], ["O", 0.8746, 0.2304, 0.3615], ["Ge", 0.5001, 0.1872, 0.7816], ["O", 0.3237, 0.1622, 0.7955], ["O", 0.5688, 0.884, 0.53], ["Ge", 0.3907, 0.8703, 0.7579], ["O", 0.8355, 0.1738, 0.6458], ["O", 0.2407, 0.8043, 0.7937], ["O", 0.151, 0.122, 0.5418], ["O", 0.1345, 0.5188, 0.731], ["O", 0.0638, 0.1597, 0.7738], ["O", 0.3692, 0.1922, 0.6189], ["Ge", 0.0246, 0.5773, 0.4684], ["Ge", 0.5278, 0.2009, 0.6077], ["O", 0.2061, 0.0119, 0.4187], ["O", 0.8366, 0.4681, 0.4937], ["Ge", 0.7504, 0.5484, 0.6631], ["O", 0.8349, 0.1432, 0.2643], ["O", 0.5493, 0.6383, 0.7311], ["O", 0.6903, 0.2718, 0.4168], ["Ge", 0.9896, 0.1986, 0.8232], ["O", 0.3649, 0.4605, 0.2926], ["O", 0.1247, 0.5415, 0.5048], ["O", 0.3903, 0.2233, 0.2694], ["Ge", 0.9082, 0.8724, 0.3367], ["O", 0.5925, 0.1824, 0.6623], ["Ge", 0.3985, 0.8688, 0.3456], ["O", 0.4566, 0.0489, 0.7437], ["Ge", 0.9873, 0.7706, 0.5884], ["Ge", 0.4229, 0.654, 0.8767], ["O", 0.1809, 0.4677, 0.3578], ["O", 0.3074, 0.6257, 0.572], ["O", 0.1995, 0.5934, 0.2648], ["O", 0.6658, 0.5523, 0.8117], ["O", 0.0529, 0.7436, 0.4532], ["Ge", 0.6187, 0.0905, 0.4241], ["O", 0.9414, 0.9412, 0.2802], ["Ge", 0.6638, 0.8492, 0.5724], ["Ge", 0.2386, 0.6115, 0.6819], ["O", 0.2575, 0.9598, 0.8787], ["O", 0.9692, 0.029, 0.4701], ["O", 0.3567, 0.7805, 0.7049], ["O", 0.7401, 0.1876, 0.5231], ["O", 0.1286, 0.1899, 0.6352], ["O", 0.3425, 0.7557, 0.8839], ["O", 0.9104, 0.9979, 0.375], ["O", 0.8305, 0.4445, 0.6607], ["Ge", 0.8096, 0.2471, 0.3053], ["O", 0.8058, 0.0997, 0.8169], ["O", 0.4261, 0.7336, 0.3258], ["O", 0.1879, 0.1797, 0.34], ["O", 0.7441, 0.0523, 0.4446], ["O", 0.5875, 0.6674, 0.5643], ["O", 0.7967, 0.6201, 0.7206], ["Ge", 0.2255, 0.7967, 0.8558], ["O", 0.1, 0.9127, 0.6245], ["Ge", 0.7732, 0.2707, 0.6768], ["O", 0.2817, 0.2855, 0.4329], ["Ge", 0.7016, 0.9586, 0.7801], ["Ge", 0.0033, 0.4139, 0.3639], ["O", 0.3318, 0.4999, 0.9091], ["O", 0.7377, 0.7241, 0.3382], ["O", 0.3355, 0.5312, 0.6629], ["Ge", 0.9566, 0.0884, 0.2504], ["O", 0.5567, 0.9996, 0.3709], ["O", 0.7673, 0.557, 0.4086], ["O", 0.9613, 0.4054, 0.5769], ["Ge", 0.568, 0.0404, 0.5244], ["Ge", 0.701, 0.414, 0.4467], ["O", 0.3989, 0.5472, 0.4855], ["O", 0.3559, 0.3938, 0.5677], ["O", 0.0694, 0.6941, 0.5588], ["O", 0.6457, 0.2305, 0.2955], ["Ge", 0.8304, 0.9624, 0.4306], ["Ge", 0.4485, 0.4946, 0.6947], ["O", 0.6933, 0.9949, 0.7209], ["Ge", 0.1254, 0.573, 0.5725], ["Ge", 0.0728, 0.0242, 0.6615], ["Ge", 0.9769, 0.9956, 0.5295], ["O", 0.9408, 0.824, 0.5365], ["Ge", 0.2703, 0.2767, 0.2885], ["Ge", 0.5944, 0.6548, 0.791], ["O", 0.5198, 0.1785, 0.8432], ["O", 0.1295, 0.231, 0.2497], ["O", 0.5975, 0.7609, 0.8965], ["Ge", 0.4091, 0.5625, 0.5476], ["Ge", 0.8062, 0.3537, 0.5477], ["O", 0.7383, 0.8259, 0.7948], ["Ge", 0.3469, 0.1372, 0.8634], ["H", 0.3407, 0.9447, 0.222], ["H", 0.0987, 0.5354, 0.2699], ["H", 0.3633, 0.0896, 0.2107], ["H", 0.8695, 0.9241, 0.1925], ["H", 0.3387, 0.4196, 0.8967], ["H", 0.1366, 0.1973, 0.8828], ["H", 0.0006, 0.6198, 0.8447], ["H", 0.628, 0.8596, 0.8923]]}, "structure_after_r2scan": {"lattice_angstrom": [[10.97, 0.0, 0.0], [-5.485, 9.5, 0.0], [0.0, 0.0, 28.243]], "sites_fractional": [["W", 0.1047, 0.6859, 0.047], ["S", 0.7711, 0.353, 0.9911], ["S", 0.7717, 0.3532, 0.1022], ["W", 0.2713, 0.0192, 0.0468], ["S", 0.9384, 0.6862, 0.9912], ["S", 0.9378, 0.6858, 0.1024], ["W", 0.1042, 0.1855, 0.0473], ["S", 0.7716, 0.853, 0.9918], ["S", 0.7713, 0.8527, 0.1022], ["W", 0.2708, 0.5187, 0.0473], ["S", 0.9383, 0.1862, 0.9912], ["S", 0.938, 0.188, 0.1021], ["W", 0.4382, 0.8531, 0.0474], ["S", 0.1059, 0.5201, 0.9912], ["S", 0.104, 0.5191, 0.1025], ["W", 0.4378, 0.3525, 0.0471], ["S", 0.1049, 0.0196, 0.9912], ["S", 0.1051, 0.019, 0.1025], ["W", 0.6042, 0.6854, 0.0471], ["S", 0.2703, 0.3514, 0.9923], ["S", 0.271, 0.352, 0.103], ["W", 0.7716, 0.0203, 0.047], ["S", 0.4372, 0.686, 0.9923], ["S", 0.4378, 0.6858, 0.1028], ["W", 0.6051, 0.186, 0.0469], ["S", 0.2715, 0.8524, 0.9915], ["S", 0.2712, 0.8529, 0.1028], ["W", 0.7711, 0.5195, 0.0467], ["S", 0.4383, 0.1859, 0.9914], ["S", 0.4382, 0.1858, 0.1025], ["W", 0.9388, 0.8528, 0.0469], ["S", 0.6038, 0.5192, 0.9912], ["S", 0.6048, 0.5191, 0.1026], ["W", 0.9383, 0.3534, 0.0465], ["S", 0.6044, 0.0189, 0.9913], ["S", 0.6054, 0.0201, 0.1027], ["Ge", 0.2639, 0.2239, 0.591], ["Ge", 0.2913, 0.1602, 0.3889], ["O", 0.5811, 0.4712, 0.6574], ["O", 0.5074, 0.037, 0.4704], ["O", 0.369, 0.9501, 0.3059], ["O", 0.9345, 0.036, 0.1922], ["O", 0.1823, 0.0407, 0.7135], ["O", 0.3202, 0.2537, 0.8908], ["Ge", 0.0003, 0.4331, 0.7646], ["Ge", 0.2948, 0.5543, 0.3131], ["O", 0.4433, 0.5996, 0.8171], ["O", 0.9397, 0.418, 0.3073], ["O", 0.4744, 0.0683, 0.2234], ["Ge", 0.6908, 0.6473, 0.3956], ["O", 0.9055, 0.9473, 0.6767], ["O", 0.8644, 0.2911, 0.7336], ["O", 0.3678, 0.3399, 0.7266], ["Ge", 0.2338, 0.1859, 0.7502], ["O", 0.4942, 0.0473, 0.573], ["O", 0.0303, 0.8056, 0.3533], ["O", 0.0785, 0.68, 0.8737], ["O", 0.8415, 0.6707, 0.6172], ["O", 0.6412, 0.3405, 0.7521], ["O", 0.8566, 0.9803, 0.5684], ["O", 0.0502, 0.1567, 0.8744], ["O", 0.676, 0.3463, 0.5773], ["O", 0.9257, 0.5291, 0.7898], ["O", 0.5119, 0.5256, 0.3978], ["O", 0.9831, 0.475, 0.415], ["Ge", 0.7832, 0.0013, 0.666], ["O", 0.6459, 0.8758, 0.6311], ["O", 0.729, 0.7774, 0.4387], ["O", 0.1488, 0.6075, 0.6372], ["O", 0.0466, 0.3786, 0.8161], ["Ge", 0.4628, 0.1366, 0.3015], ["O", 0.2594, 0.7762, 0.3872], ["O", 0.5654, 0.3887, 0.477], ["Ge", 0.4433, 0.4306, 0.4507], ["O", 0.5387, 0.8863, 0.7955], ["Ge", 0.1379, 0.8292, 0.4023], ["O", 0.4471, 0.1884, 0.3617], ["Ge", 0.7689, 0.5145, 0.7696], ["O", 0.8712, 0.2165, 0.3623], ["Ge", 0.5141, 0.1927, 0.7816], ["O", 0.3366, 0.1652, 0.7952], ["O", 0.5889, 0.8822, 0.5286], ["Ge", 0.4055, 0.8751, 0.7581], ["O", 0.8483, 0.1743, 0.6449], ["O", 0.2562, 0.8095, 0.794], ["O", 0.1645, 0.1273, 0.5423], ["O", 0.154, 0.5254, 0.7328], ["O", 0.0809, 0.176, 0.77], ["O", 0.3815, 0.1827, 0.6182], ["Ge", 0.0362, 0.5694, 0.4683], ["Ge", 0.5426, 0.1959, 0.6084], ["O", 0.2148, 0.0029, 0.4201], ["O", 0.8491, 0.4626, 0.4945], ["Ge", 0.7651, 0.549, 0.6626], ["O", 0.8229, 0.1198, 0.2665], ["O", 0.5656, 0.6366, 0.731], ["O", 0.6949, 0.2678, 0.4159], ["Ge", 0.0062, 0.2036, 0.8221], ["O", 0.3679, 0.4512, 0.2957], ["O", 0.138, 0.5379, 0.5054], ["O", 0.3799, 0.211, 0.2681], ["Ge", 0.917, 0.8686, 0.3373], ["O", 0.6079, 0.1842, 0.6636], ["Ge", 0.404, 0.8571, 0.349], ["O", 0.4713, 0.0538, 0.7439], ["Ge", 0.0025, 0.7697, 0.5882], ["Ge", 0.4296, 0.6531, 0.8752], ["O", 0.1813, 0.4537, 0.36], ["O", 0.3227, 0.6253, 0.5716], ["O", 0.2088, 0.5945, 0.2693], ["O", 0.682, 0.5579, 0.8116], ["O", 0.0588, 0.7334, 0.4537], ["Ge", 0.6293, 0.0875, 0.4237], ["O", 0.9478, 0.9362, 0.2807], ["Ge", 0.6775, 0.8455, 0.5729], ["Ge", 0.2555, 0.6152, 0.683], ["O", 0.2719, 0.9678, 0.878], ["O", 0.9787, 0.0293, 0.4715], ["O", 0.3713, 0.7862, 0.7045], ["O", 0.7589, 0.1849, 0.5244], ["O", 0.1427, 0.1859, 0.6371], ["O", 0.3739, 0.7761, 0.8824], ["O", 0.9203, 0.9932, 0.3765], ["O", 0.8447, 0.4448, 0.6589], ["Ge", 0.8066, 0.2338, 0.3056], ["O", 0.8228, 0.1056, 0.815], ["O", 0.4321, 0.7208, 0.3308], ["O", 0.189, 0.1697, 0.3428], ["O", 0.7569, 0.0533, 0.4453], ["O", 0.6014, 0.6639, 0.5643], ["O", 0.8146, 0.6222, 0.7194], ["Ge", 0.2465, 0.806, 0.8565], ["O", 0.1125, 0.9109, 0.625], ["Ge", 0.7896, 0.2731, 0.6772], ["O", 0.2993, 0.2742, 0.4333], ["Ge", 0.7168, 0.9626, 0.7796], ["Ge", 0.0031, 0.3986, 0.3644], ["O", 0.3118, 0.4987, 0.9035], ["O", 0.7464, 0.72, 0.3397], ["O", 0.3495, 0.5322, 0.6639], ["Ge", 0.9562, 0.0819, 0.2515], ["O", 0.565, 0.9863, 0.3728], ["O", 0.7801, 0.5559, 0.4102], ["O", 0.9764, 0.4054, 0.5778], ["Ge", 0.5862, 0.0381, 0.5247], ["Ge", 0.7146, 0.4111, 0.4475], ["O", 0.4049, 0.5315, 0.4877], ["O", 0.3723, 0.3946, 0.5741], ["O", 0.0868, 0.6947, 0.5592], ["O", 0.6462, 0.2236, 0.2968], ["Ge", 0.8401, 0.9599, 0.4318], ["Ge", 0.4646, 0.495, 0.6945], ["O", 0.7078, 0.0007, 0.7202], ["Ge", 0.1406, 0.5724, 0.5732], ["Ge", 0.0824, 0.0186, 0.6629], ["Ge", 0.992, 0.996, 0.5303], ["O", 0.9618, 0.826, 0.5357], ["Ge", 0.268, 0.2674, 0.2912], ["Ge", 0.6075, 0.6588, 0.7916], ["O", 0.5355, 0.1869, 0.8431], ["O", 0.1228, 0.2324, 0.2559], ["O", 0.6094, 0.7349, 0.8897], ["Ge", 0.4222, 0.5571, 0.5491], ["Ge", 0.8205, 0.3504, 0.5487], ["O", 0.7538, 0.8293, 0.7922], ["Ge", 0.3638, 0.1456, 0.8642], ["H", 0.4192, 0.9666, 0.221], ["H", 0.1071, 0.5337, 0.2708], ["H", 0.4231, 0.0997, 0.2036], ["H", 0.8462, 0.9515, 0.1853], ["H", 0.3301, 0.4214, 0.8967], ["H", 0.1534, 0.1988, 0.8809], ["H", 0.0208, 0.626, 0.847], ["H", 0.6443, 0.8176, 0.9094]]}, "definitions": "The barrier for holes is the channel's valence edge less the insulator's, and that for electrons is the insulator's conduction edge less the channel's. By our own rule, the glass's valence edge passes over one filled level for every 20 anions, which in oxides usually puts it 0.2 to 0.7 eV under the highest, and with nitrogen can put it further. Its conduction edge passes over up to as many empty levels that are spread over fewer than ten atoms.", "run_times": ["r²SCAN and HSE06 on the channel in our DFT code, 2 runs (3 to 12 atoms): 22 to 28 s each on 16 vCPUs (AMD EPYC, Intel Xeon).", "melt, quench and vibrations of the glass with PET-MAD, 6 runs (114 atoms): 2,234 to 2,953 s each on 4 vCPUs (AMD EPYC).", "r²SCAN relaxation of the glass in our DFT code, 6 runs (114 atoms): 148 to 634 s each on 16 vCPUs (AMD EPYC, Intel Xeon).", "levels of the glass in our DFT code, once with HSE06 and twice with dielectric-dependent PBE0, 6 runs (114 atoms): 408 to 4,064 s each on 16 vCPUs (AMD EPYC, Intel Xeon).", "melt and quench of the film with PET-MAD, 16 runs (138 atoms): 2,166 to 3,931 s each on 4 vCPUs (AMD EPYC).", "relaxation of the sheet on the film with PET-MAD and D3, 16 runs (174 atoms): 243 to 944 s each on 4 vCPUs (AMD EPYC, Intel Xeon).", "r²SCAN+rVV10 relaxation of the stack in our DFT code, 16 runs (174 atoms): 64 to 378 s each on 16 vCPUs (AMD EPYC, Intel Xeon)."]}